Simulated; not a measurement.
{"formula": "La5Ge3F", "space_group": "I4/mcm", "property": "a calculation that gave no result", "of": {"calculation": "magnetocrystalline anisotropy", "settings": {"functional": "r2SCAN", "self-consistent": false}}, "method": {"name": "magnetocrystalline anisotropy, for the crystal as relaxed in r²SCAN", "program": "dft"}, "notes": ["The remaining notes are on the crystal's structure and ground state.", "r²SCAN can give a metal moments that are too large, or that the real one lacks, and can choose the wrong order."], "structure": {"cell": {"a": 8.182, "c": 14.395}, "sites": [["La", "4c", 0, 0, 0], ["La", "16l", 0.1709, 0.6709, 0.1432], ["Ge", "4a", 0, 0, 0.25], ["Ge", "8h", 0.3735, 0.8735, 0], ["F", "4b", 0, 0.5, 0.25]], "relaxed_in": "r²SCAN", "starting_structure": "a calculated one from the Alexandria database"}, "ground_state": {"method": "r²SCAN", "program": "dft", "energy_above_hull_meV_per_atom": 64, "magnetic_order": "ferromagnetic"}, "notes_on_the_results": {"notes": ["The anisotropy is not settled, since the spins' response to spin–orbit coupling could not be solved."]}, "run_times": {"this_calculation": ["r²SCAN single point with force-theorem magnetic anisotropy, stopped by an error (18 atoms, 75 k-points, spin-polarised): 2.4 min on 16 vCPUs (Intel Xeon)."]}}